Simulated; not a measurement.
{"fragment": "CH2CHCH", "formula": "C3H4", "face": "Cu(111)", "about": "Part of a network of reactions for the thermal atomic layer deposition of Cu on itself. The slab was cut from the crystal at rev-vdW-DF2's lattice (a = 3.608 Å), and is 6.2 Å thick, with its lowest 50% of atoms held. In rev-vdW-DF2's tests of this slab with Cl, CO and an adatom, a finer k-mesh than the energies' moved an energy of adsorption by up to 0.02 eV (1.4%), a wider cell (where the site was the same) by 0.03 eV (2.2%), and more held layers by 0.04 eV (3.0%), where the percentages are of those energies' mean size.", "method": "Plane-wave PAW DFT. rev-vdW-DF2 made the structures and vibrations, from starts that learned potentials proposed, and r²SCAN+rVV10, optB88-vdW and RPBE are single points on those structures. optB88-vdW is close kin to rev-vdW-DF2, so their agreement shows little, and RPBE has no dispersion, so it binds large fragments too weakly. A star marks what is adsorbed. Each fragment is alone in its cell on a clean face, where a film that grows is crowded and rough. Energies are electronic, with no zero-point energy unless they say so. The slab is Cu64, with its lowest 32 atoms held, in a cell of 0.90 nm² by 22.5 Å, with a dipole correction. Its k-mesh is 2×2 shifted for structures and 4×4 shifted for energies, which are extrapolated from a Gaussian smearing of 0.2 eV. Each energy had a search for lower electronic states. rev-vdW-DF2's also tested for a magnet, and the other methods have spin only where it found one. Free molecules and solids were relaxed in rev-vdW-DF2 too, in cells and meshes of their own, and each method has one cutoff for them and the slab. Atoms count as bonded within 1.22 times the sum of their covalent radii plus 0.1 Å, and hollows of different stacking aren't told apart. Wavenumbers are with the slab held still, so by the reduced mass the stretch of a bond to one of its atoms is too low, by up to about half where that atom is much the lighter.", "search": "The learned potential PET-MAD relaxed 112 starts, which were made by docking it at random sites. It then tried 64 changes to the lowest. Another learned potential relaxed 144 more starts. DFT relaxed 5 of the proposed structures.", "known_errors": ["Against 9 binding energies of H, O and small molecules on Ru, Rh and Ir, derived from measurements, the mean absolute error was 0.33 eV (29% of the mean size) in rev-vdW-DF2, 0.49 (43%) in r²SCAN+rVV10, 0.33 (29%) in optB88-vdW and 0.29 (25%) in RPBE. In rev-vdW-DF2, all of them were too strong. RPBE's error is mostly that of NH₃ and two alkanes, which it binds too weakly or not at all. In rev-vdW-DF2, 7 differences between them of over 0.2 eV (0.61 on average) were 25% off, and 100% had the right sign. So rev-vdW-DF2 missed our pass mark (0.2 eV and 25%, with differences under 50% off and 85% right in sign). Trends between faces are barely tested. No measured case had a halogen, a precursor or a large ligand, or was on Mo or a compound.", "A random 75 early fragments were searched again, about three times as hard and from another seed. In rev-vdW-DF2 that found a state over 0.1 eV lower (3% of a mean formation energy) in 6 of them, by at most 0.8 eV. The larger ones among them had had about 50 to 65 starts on PET-MAD, where later ones have 112."], "first_starts_that_became_something_else_on_PET-MAD": {"cyclo[CH2CHCH]*": 4}, "formation_energy_eV": {"reaction": "3 CH4(g) → CH2CHCH* + 4 H2(g)", "rev-vdW-DF2": 3.85, "r²SCAN+rVV10": 3.87, "optB88-vdW": 3.89, "RPBE": 5.0, "range": "1.15 eV, 28% of their mean size (0.04 eV without RPBE)", "signs": "agree"}, "in_rev-vdW-DF2": {"bonded": "C to 3 Cu; C to 1 Cu (×2)", "bonds_to_the_slab_Å": {"C1–Cu(s)": [1.97, 2.2, 2.23], "C3–Cu(s)": [2.15], "C5–Cu(s)": [2.21]}, "own_bonds_Å": {"C1–H2": 1.11, "C1–C3": 1.41, "C3–H4": 1.1, "C3–C5": 1.45, "C5–H6": 1.1, "C5–H7": 1.11}, "bader_charge_e": -0.58, "bader_charges_e": {"C1": -0.39, "H2": 0.02, "C3": -0.08, "H4": 0.04, "C5": -0.25, "H6": 0.04, "H7": 0.04}, "work_function_eV": {"clean": 5.02, "with_it": 4.45}, "d_band_centre_of_the_bonded_atoms_when_clean_eV": -2.44, "largest_move_of_a_slab_atom_Å": 0.15, "wavenumbers_cm-1": "102 126 208 259 342 388 510 628 727 834 942 973 1031 1161 1225 1362 1384 2807 2886 2983 3020", "poses_and_their_eV_above_it_on_the_structures_mesh": [["C to 3 Cu; C to 1 Cu (×2)", 0.0], ["C to 3 Cu; C to 1 Cu; C to 2 Cu", 0.02]], "structure_Å": "C1 0.00 0.00 1.59; H2 -0.11 0.96 2.12; C3 1.01 -0.81 2.14; H4 1.71 -0.38 2.87; C5 1.16 -2.22 1.85; H6 1.98 -2.73 2.38; H7 0.22 -2.80 1.98; Cu(s) -1.19 -0.61 0.14; Cu(s) 1.47 -0.60 0.06; Cu(s) 0.15 1.58 0.02; Cu(s) 0.15 -2.89 0.00"}, "run_times": ["a search for a fragment's poses with the learned potential PET-MAD (71 atoms): 728 s on 16 vCPUs (Intel Xeon).", "relaxations with a learned potential, and not DFT (71 atoms): 20 s on one shared H100.", "rev-vdW-DF2 relaxation of a slab, 6 runs (64 to 71 atoms): 33 to 427 s each on 16 vCPUs (AMD EPYC, Intel Xeon).", "rev-vdW-DF2 single point on a slab, with a search for lower electronic states, 3 runs (64 to 71 atoms): 61 to 379 s each on 16 vCPUs (AMD EPYC, Intel Xeon).", "r²SCAN+rVV10 single point on a slab, with a search for lower electronic states, 2 runs (64 to 71 atoms): 156 to 157 s each on 16 vCPUs (AMD EPYC).", "optB88-vdW single point on a slab, with a search for lower electronic states, 2 runs (64 to 71 atoms): 51 to 85 s each on 16 vCPUs (AMD EPYC).", "RPBE single point on a slab, with a search for lower electronic states, 2 runs (64 to 71 atoms): 42 to 82 s each on 16 vCPUs (AMD EPYC, Intel Xeon).", "rev-vdW-DF2 force constants of an adsorbate by finite differences in the DFT code, 2 runs (71 atoms): 460 to 770 s each on 16 vCPUs (Intel Xeon)."]}